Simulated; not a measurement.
{"formula": "PtZnGe", "space_group": "P4/nmm", "property": "Bader charges", "method": {"name": "r²SCAN, with Bader's analysis of the density", "program": "our DFT code", "known_error": "In our tests on over 100 crystals, our DFT code's and VASP's mean charges of an element differed by 0.01 e in the median, and by about 0.3 e at most, in perchlorates, where our DFT code's match a calculation with all the electrons."}, "notes": ["A Bader charge is not an oxidation state: in a salt it's usually smaller, and in an alloy it also counts how the atoms share the space.", "Our own script averages the atoms' charges, and gives any maximum of the density on a bond between two like atoms of a non-metal or metalloid to those atoms.", "Electrons between the atoms, as in an electride, count as an atom's unless the density has a maximum there.", "The values leave out spin–orbit coupling."], "caution": "The crystal's structure or ground state is in some doubt; see the notes after the results.", "structure": {"origin_choice": 2, "cell": {"a": 3.571, "c": 7.365}, "sites": [["Pt", "2c", 0.25, 0.25, 0.2717], ["Zn", "2a", 0.75, 0.25, 0], ["Ge", "2c", 0.25, 0.25, 0.6246]], "relaxed_in": "r²SCAN", "starting_structure": "a calculated one from the Alexandria database"}, "values": {"mean_charges_e": {"Pt": -0.94, "Zn": 0.38, "Ge": 0.57}, "mean_basin_volumes_Å3": {"Pt": 20.2, "Zn": 12.2, "Ge": 14.5}}, "ground_state": {"method": "r²SCAN", "program": "our DFT code", "energy_above_hull_meV_per_atom": 80, "magnetic_order": "none"}, "notes_on_the_results": {"notes": ["The remaining notes are on the crystal's structure and ground state.", "Another structure of this formula, one from Alexandria in space group F-43m, lies 49 meV per atom below the crystal."]}, "run_times": {"this_property": ["Our DFT code, r²SCAN single point with Bader charges (6 atoms, 968 k-points): 26 s on 4 vCPUs (Intel Xeon)."]}}